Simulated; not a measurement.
{"formula": "BaCa2Pd", "space_group": "Cmcm", "property": "electric field gradients and quadrupole couplings", "method": {"name": "r²SCAN", "program": "our DFT code", "known_error": "In our tests on 74 crystals, 83 quadrupole couplings of various elements lay typically 10% from the measured ones, and within 25% four times in five, though small ones can be far off."}, "notes": ["The gradients are for atoms at rest. Vzz is the tensor's principal value of largest size. A coupling is the size of eQVzz/h, for the isotope's tabulated quadrupole moment Q (Stone, IAEA, INDC(NDS)-0833, 2021).", "The gradient at Pd is what is left of large parts that cancel. In our repeats of gradients over 0.3 × 10²¹ V/m² that passed our other checks, our DFT code's and VASP's sizes differed by over a quarter at 3 of 36 sites of Pd and 12 of 55 of Pt."], "caution": "Some of these results are doubtful; see the notes after them.", "structure": {"cell": {"a": 4.253, "b": 13.734, "c": 9.931}, "sites": [["Ba", "4c", 0, 0.0761, 0.25], ["Ca", "8f", 0, 0.3438, 0.0716], ["Pd", "4c", 0, 0.7529, 0.25]], "relaxed_in": "r²SCAN", "starting_structure": "a calculated one from the Alexandria database"}, "values": {"sites": {"Ba": {"Vzz_1e21_V_per_m2": -4.88, "asymmetry": 0.36, "Vzz_axis": "along b", "isotope": "137Ba", "quadrupole_coupling_size_MHz": 27.8, "highest_NQR_line_MHz": 14.2}, "Ca": {"Vzz_1e21_V_per_m2": 0.88, "asymmetry": 0.52, "isotope": "43Ca", "quadrupole_coupling_size_MHz": 0.87, "highest_NQR_line_MHz": 0.181}, "Pd": {"Vzz_1e21_V_per_m2": -5.95, "asymmetry": 0.99, "isotope": "105Pd", "quadrupole_coupling_size_MHz": 95.0, "highest_NQR_line_MHz": 25.2}}}, "ground_state": {"method": "r²SCAN", "program": "our DFT code", "energy_above_hull_meV_per_atom": 39, "magnetic_order": "none"}, "notes_on_the_results": {"notes": ["At Ca and Pd, a coarser mesh of k-points may change the gradient by up to a quarter, or by 0.04 × 10²¹ V/m² where it is small.", "Where the asymmetry is near 1, Vzz's sign and axis say little."]}, "run_times": {"this_property": ["Our DFT code, r²SCAN single point with electric field gradients, 2 runs (8 atoms): 14 s (750 k-points) and 25 s (1,500 k-points) on 16 vCPUs (AMD EPYC)."]}}